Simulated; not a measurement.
{"formula": "CsGdTe2", "space_group": "R-3m", "property": "electric field gradients and quadrupole couplings", "method": {"name": "r²SCAN+rVV10", "program": "dft", "known_error": "In our tests on 74 crystals, none a known magnet or with a U, 83 quadrupole couplings lay typically 10% from the measured ones, but small ones can be far off, and in four salts with nearly degenerate d orbitals Fe's Mössbauer splittings were mostly 1.6 to 3 times too large."}, "notes": ["The gradients are for atoms at rest. Vzz is the tensor's principal value of largest size. A coupling is the size of eQVzz/h, for the isotope's tabulated quadrupole moment Q (Stone, IAEA, INDC(NDS)-0833, 2021).", "Spin–orbit coupling is left out, which can move the gradients at and beside Gd and Te. In our tests it moved some heavy elements' by next to nothing, and Bi's in Bi₂Se₃ by over half.", "The gradient at Gd is less sure than the known error says: in our tests on three metals, Gd's was 0.4 to 1.6 times the measured one.", "The gradients are those of the magnetic state, whose order, uneven filling of the orbitals or slight distortion can give a site a gradient or an asymmetry that the structure's symmetry forbids. Where it makes a site's atoms differ, the largest is given. An NQR line leaves out the hyperfine field of that order, which would split it.", "The remaining notes are on the crystal's structure and ground state.", "The gap in r²SCAN+rVV10 is typically 20 to 30% too narrow, by our tests.", "With spin–orbit coupling a gap in r²SCAN+rVV10 is usually too narrow, so it needn't be nearer the real one than the gap without.", "r²SCAN+rVV10 can choose the wrong magnetic order, or give one to a crystal that really has none."], "structure": {"cell": {"a": 4.541, "c": 26.573}, "sites": [["Cs", "3a", 0, 0, 0], ["Gd", "3b", 0, 0, 0.5], ["Te", "6c", 0, 0, 0.2309]], "relaxed_in": "r²SCAN+rVV10", "starting_structure": "a calculated one from the Alexandria database"}, "values": {"sites": {"Cs": {"Vzz_1e21_V_per_m2": -10.1, "asymmetry": 0.0, "Vzz_axis": "along c", "isotope": "133Cs", "quadrupole_coupling_size_MHz": 0.836, "highest_NQR_line_MHz": 0.179}, "Gd": {"Vzz_1e21_V_per_m2": 1.12, "asymmetry": 0.06, "isotope": "155Gd", "quadrupole_coupling_size_MHz": 34.5, "highest_NQR_line_MHz": 17.2}, "Te": {"Vzz_1e21_V_per_m2": -0.57, "asymmetry": 0.06}}}, "ground_state": {"method": "r²SCAN+rVV10", "program": "dft", "energy_above_hull_meV_per_atom": 0, "magnetic_order": "antiferromagnetic"}, "run_times": {"this_property": ["r²SCAN+rVV10 single point with electric field gradients (8 atoms, 128 k-points, spin-polarised): 24 s on 16 vCPUs (Intel Xeon)."]}}